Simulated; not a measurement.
{"step": "Ru(acac)2(CO)2* → Ru(acac)2(CO)* + CO*", "covered_by": "NH*, 6 in the cell, or 3.8 a nm²", "abbreviations": {"acac": "acetylacetonate, C5H7O2"}, "face": "Ru(0001)", "about": "Part of a network of reactions for the thermal atomic layer deposition of Ru on itself. The slab was cut from the crystal at rev-vdW-DF2's lattice (a = 2.711, c = 4.276 Å), and is 6.4 Å thick, with its lowest 50% of atoms held. In rev-vdW-DF2's tests of this slab with Cl, CO and an adatom, a finer k-mesh than the energies' moved an energy of adsorption by up to 0.01 eV (0.5%), a wider cell (where the site was the same) by 0.01 eV (0.6%), and more held layers by 0.07 eV (3.3%), where the percentages are of those energies' mean size.", "method": "Plane-wave PAW DFT in our DFT code. rev-vdW-DF2 made the structures and vibrations, from starts that learned potentials proposed, and r²SCAN+rVV10, optB88-vdW and RPBE are single points on those structures. optB88-vdW is close kin to rev-vdW-DF2, so their agreement shows little. RPBE has no dispersion, so it binds large fragments too weakly, to the slab and to each other. A star marks what is adsorbed. Energies are electronic, with no zero-point energy unless they say so. PET-MAD ran with D3 dispersion. The slab is Ru100, with its lowest 50 atoms held, in a cell of 1.59 nm² by 27.5 Å, with a dipole correction. Its k-mesh is 2×2 shifted for structures and 3×3 shifted for energies, which are extrapolated from a Gaussian smearing of 0.2 eV. Each energy had a search for lower electronic states. rev-vdW-DF2's also tested for a magnet, and the other methods have spin only where it found one. In a bond or a structure the slab's atoms are marked (s) and the layer's (l), and z is from the slab's highest atom under the layer alone. Atoms count as bonded within 1.22 times the sum of their covalent radii plus 0.1 Å, and hollows of different stacking aren't told apart. Wavenumbers are with the slab held still, so by the reduced mass the stretch of a bond to one of its atoms is too low, by up to about half where that atom is much the lighter. The layer is held still too, so the stretch of a heavy atom's bond to one of its light atoms can be several times too low. The layer's copies are spectators, and whatever the equation names is added to them. Every structure has that same count, which stay whole on the slab but are arranged anew, and its energy is taken against the layer alone, as its own search arranged it, which needn't be the lowest way. What is added can squeeze the spectators into the rest of a small cell, which can cost more than on a wide face at this coverage. Only a metal atom that is added, bare or in a complex, may bond to spectators, and not if one of its ligands is their like. Any other bond to one counts as another species, and so as another step. Whether such a layer would form, or last at a process's temperature, isn't tested here. Each reactant and product is at its lowest found, in a cell of its own with the whole layer. But Ru(acac)2(CO)2* was sought by landing the free molecule, so a lower form may lie behind a barrier. A path may pass through such a form, and the values still count from the given one.", "the_layer_alone_in_rev-vdW-DF2": {"copies_by_their_bonds": {"N to 3 Ru": 6}}, "search": "The learned potential PET-MAD began 18 scans and 40 guesses with the bonds half made, tried tops in 112 further arrangements of the spectators, and refined the lowest. DFT tried 3 of its lowest paths, and a lower one may exist. Moves between sites, of the spectators too, are taken to be faster than the step.", "known_errors": ["Against 15 barriers of small molecules on Ru, Rh, Ir and NiAl, derived from measurements (three are those of functionals that match molecular beams, one of them RPBE), the mean absolute error was 0.41 eV (46% of the mean size) in rev-vdW-DF2, 0.50 (55%) in r²SCAN+rVV10, 0.35 (39%) in optB88-vdW and 0.16 (18%) in RPBE. On average rev-vdW-DF2 put the 7 from the gas 0.56 eV (77%) too low, the 5 splittings on the surface 0.29 eV (31%) too low and the 3 recombinations 0.28 eV (22%) too high. In rev-vdW-DF2, 29 differences between them of over 0.2 eV (0.87 on average) were 58% off, and 86% had the right sign. So rev-vdW-DF2 missed our pass mark (0.2 eV and 25%, with differences under 50% off and 85% right in sign). RPBE met it. Trends between faces are barely tested. No measured case had a halogen, a precursor or a large ligand, or was on Mo or a silicide.", "In all 26 whole reactions that were checked against tabulated enthalpies (of metal halides, carbonyls and RuO₄), all four methods put the way from the gaseous precursor to the film too far uphill, by a mean 1.6 to 1.9 eV a molecule (47% to 57% of the mean size). Their spread doesn't show this error, and how it's shared among the steps is unknown.", "That check is of clean faces. Among spectators only two values were checked, water's binding among O on Ru and CO's barrier to burning among O on Rh (with 0.44 of a layer, against the measured 0.5), and the mean absolute error was 0.18 eV (20% of the mean size) in rev-vdW-DF2, 0.33 (37%) in r²SCAN+rVV10, 0.18 (21%) in optB88-vdW and 0.27 (30%) in RPBE. These are too few for a pass.", "A lower arrangement may exist. A fragment that is no step's reactant has seldom had such a start.", "Of 161 random states and tops on covered faces, a search twice as long from another seed found one lower by over 0.1 eV for 29 (18%), by 1.12 eV at most, and only a higher one for 25. It found one for 1 of the 2 that had none.", "In 14 random cases with no spin in the narrower cells, VASP's r²SCAN+rVV10 gave the saddles' heights over their two ends within 0.008 eV of this program's on average (1.0% of their mean size), and 0.04 eV at worst."], "outcome": "The top is a saddle that was converged on DFT's forces, with a negative curvature along its mode. DFT relaxations from its two sides gave the structures before and after it. Those could stop at 0.05 eV/Å, so either may be a shelf and no true minimum.", "top_above_the_reactants_eV": {"covered": {"rev-vdW-DF2": 0.15, "r²SCAN+rVV10": 0.11, "optB88-vdW": 0.08, "RPBE": 0.12, "range": "0.07 eV, 61% of their mean size (0.07 eV without RPBE)"}, "clean": {"rev-vdW-DF2": 0.1, "r²SCAN+rVV10": 0.24, "optB88-vdW": 0.02, "RPBE": 0.04}}, "top_above_the_free_molecule_eV": {"covered": {"rev-vdW-DF2": -2.17, "r²SCAN+rVV10": -2.79, "optB88-vdW": -2.19, "RPBE": 1.31, "range": "4.10 eV, 194% of their mean size (0.62 eV without RPBE)", "signs": "differ, but only by RPBE's"}, "clean": {"rev-vdW-DF2": -2.78, "r²SCAN+rVV10": -3.46, "optB88-vdW": -2.74, "RPBE": 0.56}}, "rise_of_the_top_from_the_clean_face_eV": {"rev-vdW-DF2": 0.61, "r²SCAN+rVV10": 0.67, "optB88-vdW": 0.55, "RPBE": 0.75, "range": "0.20 eV, 31% of their mean size (0.12 eV without RPBE)", "signs": "agree"}, "rates": {"about": "By transition-state theory, at kT/h over the highest in free energy of the top and the two sides, with no tunnelling, diffusion or count of equivalent paths. Where two fragments meet, a constant is per site, and is to be multiplied by both coverages. The adsorbate's atoms vibrate harmonically on a rigid slab, with imaginary modes and those under 50 cm⁻¹ raised to that, which understates the entropy of what is loosely bound. They leave out the layer's own vibrations and the entropy of its arrangements. The products apart have no energy here, so no rise to them is counted.", "°C": [200, 300, 400], "forward": {"rev-vdW-DF2_zero_point_change_to_the_top_eV": 0.01, "rev-vdW-DF2_prefactor_over_the_top_at_300_°C_per_s": "9.7e+12", "log10_rate_constant_per_s": {"rev-vdW-DF2": [11.3, 11.6, 11.8], "r²SCAN+rVV10": [11.7, 11.9, 12.1], "optB88-vdW": [12.0, 12.2, 12.3], "RPBE": [11.6, 11.9, 12.1], "range": [0.7, 0.6, 0.5], "range_without_RPBE": [0.7, 0.6, 0.5]}}, "from_the_gas": {"about": "Of an ideal gas that is trapped at every collision, and then either leaves or takes this step, on 15 sites a nm². It assumes a free way to where the path begins, which may be a ready hole in the layer, so the real chance may be orders of magnitude lower.", "collisions_per_site_and_s_at_10_Pa": [4300.0, 3900.0, 3600.0], "log10_chance_per_collision_if_the_way_in_is_free": {"rev-vdW-DF2": [0.0, 0.0, 0.0], "r²SCAN+rVV10": [0.0, 0.0, 0.0], "optB88-vdW": [0.0, 0.0, 0.0], "RPBE": [-22.6, -20.2, -18.5], "range": [22.6, 20.2, 18.5], "range_without_RPBE": [0.0, 0.0, 0.0]}}}, "in_rev-vdW-DF2": {"apart": {"Ru(acac)2(CO)2*": "Ru to 2 Ru; C to 1 Ru (×3); O to 1 Ru (×3); C to 3 Ru"}, "along_the_path": {"before": {"eV_against_the_top_on_the_structures_mesh": -0.07, "parting_Ru1–C32_Å": 2.19, "bonded": "Ru to 1 Ru; C to 1 Ru (×4); O to 1 Ru (×2)"}, "top": {"eV_against_the_top_on_the_structures_mesh": 0.0, "parting_Ru1–C32_Å": 2.69, "bonded": "Ru to 1 Ru; C to 1 Ru (×3); O to 1 Ru (×2); C to 2 Ru"}, "after": {"eV_against_the_top_on_the_structures_mesh": -0.79, "parting_Ru1–C32_Å": 4.7, "bonded": "Ru to 2 Ru; C to 1 Ru (×3); O to 1 Ru (×2); C to 2 Ru"}}, "at_the_top": {"bonds_to_the_slab_Å": {"Ru1–Ru(s)": [2.98], "C6–Ru(s)": [2.26], "O7–Ru(s)": [2.05], "C8–Ru(s)": [2.26], "C10–Ru(s)": [2.3], "O15–Ru(s)": [2.11], "C32–Ru(s)": [1.9, 2.46]}, "own_bonds_Å": {"C2–C6": 1.52, "Ru1–O7": 2.09, "C6–O7": 1.41, "C6–C8": 1.47, "C8–C10": 1.43, "C10–C11": 1.51, "Ru1–O15": 2.09, "C10–O15": 1.37, "C16–C20": 1.51, "Ru1–O21": 2.06, "C20–O21": 1.28, "C20–C22": 1.4, "C22–C24": 1.41, "C24–C25": 1.51, "Ru1–O29": 2.06, "C24–O29": 1.27, "Ru1–C30": 1.82, "C30–O31": 1.17, "C32–O33": 1.18}, "bader_charge_e": -1.22, "bader_charges_e": {"Ru1": 1.19, "C2": 0.03, "C6": 0.38, "O7": -1.0, "C8": -0.1, "C10": 0.46, "C11": 0.02, "O15": -1.06, "C16": 0.02, "C20": 0.74, "O21": -1.07, "C22": -0.06, "C24": 0.77, "C25": 0.01, "O29": -1.07, "C30": 0.86, "O31": -1.15, "C32": 0.72, "O33": -1.12}, "work_function_eV": {"the_layer_alone": 4.18, "with_it": 3.86}, "wavenumbers_cm-1": "68i 39 45 51 64 71 90 97 100 101 117 118 130 159 168 192 197 208 213 229 230 246 253 258 261 268 289 298 369 373 381 417 418 435 449 463 497 533 537 544 567 580 598 607 645 660 675 766 797 820 855 921 928 932 985 991 999 999 1009 1012 1013 1039 1137 1182 1186 1254 1261 1326 1339 1346 1348 1378 1402 1405 1411 1418 1420 1426 1431 1432 1455 1511 1551 1777 1887 2841 2914 2915 2937 2952 2990 3006 3006 3013 3024 3045 3046 3049 3102", "to_the_nearest_spectators_Å": ["O31–H(l) 2.21", "H27–H(l) 2.38", "H4–H(l) 2.65"], "structure_Å": "Ru1 0.00 0.00 2.69; C2 3.87 0.85 3.01; H3 3.43 0.69 4.01; H4 4.90 0.47 3.00; H5 3.91 1.93 2.81; C6 3.02 0.15 1.96; O7 1.75 0.74 1.84; C8 2.99 -1.32 2.05; H9 3.91 -1.75 2.46; C10 1.89 -2.23 2.03; C11 2.03 -3.56 2.73; H12 1.38 -4.33 2.28; H13 1.67 -3.43 3.77; H14 3.06 -3.93 2.74; O15 0.57 -1.86 1.93; C16 1.92 -1.34 6.35; H17 2.17 -0.35 6.76; H18 2.83 -1.74 5.88; H19 1.61 -2.01 7.16; C20 0.85 -1.19 5.30; O21 1.21 -0.49 4.28; C22 -0.40 -1.80 5.47; H23 -0.53 -2.39 6.38; C24 -1.47 -1.78 4.57; C25 -2.69 -2.63 4.85; H26 -3.56 -2.23 4.33; H27 -2.51 -3.66 4.50; H28 -2.89 -2.70 5.93; O29 -1.54 -1.12 3.48; C30 -0.43 1.61 3.43; O31 -0.65 2.64 3.94; C32 -2.40 0.62 1.66; O33 -3.18 0.78 2.53; Ru(s) -1.37 0.40 0.08; Ru(s) 3.98 0.47 -0.05; Ru(s) 1.34 0.49 -0.16; Ru(s) 2.70 -1.92 -0.11; Ru(s) 0.06 -1.88 -0.11; Ru(s) -4.08 0.49 -0.14; H(l) -1.47 3.70 2.18; H(l) -2.69 -3.42 2.13; H(l) 6.92 -1.06 2.23"}}, "notes": ["In RPBE the reactant lies above the free molecule at this structure, so barriers and rates from that state mean little there."], "doubts": ["The barrier to getting through the layer from the gas has no estimate here, and may be what limits this step."], "run_times": ["a search for a fragment's layers with the learned potential PET-MAD (162 atoms): 2,599 s on 16 vCPUs (AMD EPYC).", "anneals by molecular dynamics, and relaxations with a learned potential, and not DFT (112 atoms): 93 s on one shared H100.", "relaxations with a learned potential, and not DFT (112 atoms): 1 s on one shared H100.", "rev-vdW-DF2 relaxation of a slab in our DFT code, 4 runs (112 atoms): 84 to 139 s each on 16 vCPUs (AMD EPYC).", "rev-vdW-DF2 single point on a slab in our DFT code, with a search for lower electronic states, 3 runs (112 atoms): 53 to 820 s each on 16 vCPUs (AMD EPYC).", "a search for a fragment's poses with the learned potential PET-MAD (133 atoms): 1,183 s on 16 vCPUs (AMD EPYC).", "a search for a step's saddles with the learned potential PET-MAD, 2 runs (133 to 145 atoms): 1,164 to 4,010 s each on 16 vCPUs (AMD EPYC, Intel Xeon).", "a search for a fragment's poses among spectators with the learned potential PET-MAD (145 atoms): 793 s on 16 vCPUs (AMD EPYC).", "rev-vdW-DF2 search for a saddle and its ends in our DFT code, with the learned potential PET-MAD choosing the steps (145 atoms): 2,620 s on 16 vCPUs (AMD EPYC).", "r²SCAN+rVV10 single point on a slab in our DFT code, with a search for lower electronic states, 2 runs (112 to 145 atoms): 317 to 581 s each on 16 vCPUs (AMD EPYC).", "optB88-vdW single point on a slab in our DFT code, with a search for lower electronic states, 2 runs (112 to 145 atoms): 142 to 151 s each on 16 vCPUs (AMD EPYC).", "RPBE single point on a slab in our DFT code, with a search for lower electronic states, 2 runs (112 to 145 atoms): 80 to 221 s each on 16 vCPUs (AMD EPYC, Intel Xeon).", "a run of our DFT code that needed more memory (145 atoms): 624 s on 16 vCPUs (AMD EPYC).", "rev-vdW-DF2 single point on a slab in our DFT code, with a search for lower electronic states (145 atoms): 672 s on 32 vCPUs (AMD EPYC).", "rev-vdW-DF2 force constants of an adsorbate by finite differences in our DFT code, 6 runs (145 atoms): 1,469 to 4,519 s each on 16 vCPUs (AMD EPYC, Intel Xeon)."]}